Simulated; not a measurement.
{"material": "TiCu₂Al on H-terminated diamond(111)", "family": "contacts to diamond", "design": {"semiconductor": "diamond", "face": "(111)", "contact": "TiCu2Al", "termination": "H"}, "name": "TiCu₂Al on H-terminated diamond(111)", "semiconductor": "diamond", "semiconductor_face": "(111)", "contact": "TiCu2Al", "contact_structure": "relaxed from COD 1541231", "contact_space_group": "Fm-3m", "spin": "none, so any magnetic order is left out", "terminating_element": "H", "segregated_element": null, "method": "Periodic cells of alternating semiconductor and contact, each with two interfaces and its own orientation of the contact, which takes the strain. The learned potential PET-MAD chose each cell's endings and arrangement. Our DFT code then relaxed all but the semiconductor's middle in r²SCAN (PAW, 480 eV). A barrier joins r²SCAN's Fermi level to the bulk's HSE06 band edges through the electrostatic potential in that middle, with spin–orbit coupling in the valence edge. It and the interface energy are means of the cell's two interfaces. The interface energy is against the bulk semiconductor and the strained contact, whose strain energy is the learned potential's, at the chemical potentials given, which are in the middle of any range that is left free, and against the pure element for any added atoms. That with no reservoir has each cell at the potentials that favour it least, of those that the two crystals allow. A relaxation has settled once its forces are under 0.12 eV/Å and the next step promises under 0.03 eV, or once they are under 0.35 eV/Å and two steps have gained under 0.03 eV.", "check_against_measurements": {"summary": "This method failed its comparison with measurements on such contacts. Against published hole barriers of 38 contacts on bare or terminated diamond, it was 0.62 eV off (root mean square), and 0.31 eV too high on average. The difference between two contacts or terminations was 0.66 eV off, which ties with the 0.67 eV of predicting none. Compounds and interface energies are unchecked. That comparison came before terminated faces were made to keep their order, and a rerun of most of those cases was no better. The calculated gap is 5.30 eV, against a measured 5.47 (as quoted by Baumann and Nemanich, Journal of Applied Physics 83, 2072, 1998). So these values are this method's, and aren't known to be a real contact's.", "properties": {}}, "notes": ["every interface is clean and at 0 K; the search lets the outer 3 to 4 Å of each crystal mix, which for a reactive metal can take up most or all of the contact, as that may be only 11 Å thick", "the search is short and can miss the lowest arrangement, and the barriers have no image lowering or band bending", "the k-mesh is shifted to leave out the zone's centre, so states at a band's very edge aren't sampled; a negative barrier means that the Fermi level lies in the band, and its size is rough", "VASP supplied the band edges' small steps from the k-mesh to the true extrema, and the spin–orbit shift", "each face has one terminating atom for each of its outer atoms, and the search favoured arrangements that keep that layer on it under the contact"], "caution": "Some of these results are doubtful; see the notes after them.", "electron_barrier_eV": 4.74, "hole_barrier_eV": 0.55, "hse06_band_gap_eV": 5.3, "interface_energy_J_per_m2": 0.84, "interface_energy_with_no_reservoir_J_per_m2": 1.17, "values_are": "means over the cells", "cells_without_a_result": 0, "barrier_standard_error_eV": 0.1, "barrier_standard_error_is": "from the 0.14 eV by which such a contact's cells usually scatter", "chemical_potentials_against_the_elements_eV": {"C": 0.0, "Ti": -0.46, "Cu": -0.23, "Al": -0.46}, "cells": [{"contact_face": "(111)", "contact_strains_percent": [3.1, 3.1], "area_angstrom2": 32.9, "formula": "C120H12Al10Cu16Ti8", "electron_barrier_eV": 4.83, "hole_barrier_eV": 0.47, "interface_energy_J_per_m2": 0.66, "k_mesh": [6, 4, 1], "largest_force_eV_per_angstrom": 0.142, "relaxation_settled": true, "thickest_mixed_layer_angstrom": 0.0, "contact_atoms": 34, "contact_atoms_over_3.6_angstrom_from_the_semiconductors": 34, "structure_from_the_learned_potential": {"lattice_angstrom": [[0.0, 4.361, 0.0], [-7.553, 0.0, 0.0], [-0.488, -2.279, 39.761]], "species": ["Cu", "Cu", "Ti", "Ti", "Cu", "Cu", "Al", "Al", "H", "H", "H", "H", "H", "H", "C", "C", "C", "C", "C", "C", "C", "C", "C", "C", "C", "C", "C", "C", "C", "C", "C", "C", "C", "C", "C", "C", "C", "C", "C", "C", "C", "C", "C", "C", "C", "C", "C", "C", "C", "C", "C", "C", "C", "C", "C", "C", "C", "C", "C", "C", "C", "C", "C", "C", "C", "C", "C", "C", "C", "C", "C", "C", "C", "C", "C", "C", "C", "C", "C", "C", "C", "C", "C", "C", "C", "C", "C", "C", "C", "C", "C", "C", "C", "C", "C", "C", "C", "C", "C", "C", "C", "C", "C", "C", "C", "C", "C", "C", "C", "C", "C", "C", "C", "C", "C", "C", "C", "C", "C", "C", "C", "C", "C", "C", "C", "C", "C", "C", "C", "C", "C", "C", "C", "C", "H", "H", "H", "H", "H", "H", "Al", "Al", "Cu", "Cu", "Ti", "Ti", "Cu", "Cu", "Al", "Al", "Cu", "Cu", "Ti", "Ti", "Cu", "Cu", "Al", "Al", "Cu", "Cu", "Ti", "Ti", "Cu", "Cu", "Al", "Al"], "cartesian_positions_angstrom": [[-5.768, 2.964, -16.835], [-1.992, 0.784, -16.835], [-0.736, 2.963, -15.734], [-4.513, 0.782, -15.734], [-3.256, 2.964, -14.876], [-7.032, 0.784, -14.876], [-5.775, 2.962, -14.364], [-1.998, 0.782, -14.364], [-3.781, 2.191, -11.602], [-5.027, 4.352, -11.606], [-2.51, 4.358, -11.602], [-1.262, 2.187, -11.599], [-0.002, 0.008, -11.604], [-6.304, 2.161, -11.603], [-3.774, 2.183, -10.502], [-5.033, 4.361, -10.505], [-1.258, 2.18, -10.498], [-2.516, 0.001, -10.5], [-7.552, 4.362, -10.502], [-6.295, 2.181, -10.5], [-3.775, 0.728, -10.018], [-5.034, 2.907, -10.017], [-7.553, 2.908, -10.016], [-2.515, 2.909, -10.017], [-1.258, 0.726, -10.016], [-6.292, 0.726, -10.016], [-3.777, 0.727, -8.473], [-7.554, 2.907, -8.471], [-5.032, 2.908, -8.471], [-2.518, 2.909, -8.472], [-6.293, 0.727, -8.47], [-1.257, 0.728, -8.47], [-2.518, 1.455, -7.956], [-5.034, 1.454, -7.955], [-3.775, 3.636, -7.956], [-6.294, 3.633, -7.957], [0.002, 1.454, -7.956], [-1.259, 3.635, -7.957], [-5.036, 1.455, -6.416], [-3.775, 3.634, -6.417], [-2.516, 1.456, -6.413], [-6.294, 3.636, -6.416], [-7.552, 1.454, -6.417], [-1.258, 3.636, -6.417], [-5.033, 0.0, -5.906], [-3.778, 2.182, -5.903], [-1.256, 2.183, -5.904], [0.0, 0.002, -5.905], [-6.294, 2.181, -5.903], [-2.517, 0.0, -5.906], [-5.035, 0.0, -4.364], [-3.777, 2.182, -4.362], [-1.26, 2.181, -4.363], [-6.293, 2.182, -4.362], [-0.002, 0.0, -4.363], [-2.517, 0.0, -4.364], [-3.776, 0.728, -3.851], [-5.035, 2.908, -3.85], [-1.26, 0.729, -3.85], [-2.518, 2.907, -3.851], [-6.295, 0.728, -3.851], [-7.553, 2.906, -3.852], [-3.777, 0.727, -2.313], [-5.036, 2.907, -2.313], [-1.259, 0.727, -2.313], [-2.518, 2.907, -2.313], [-6.294, 0.727, -2.313], [-7.553, 2.907, -2.313], [-2.518, 1.454, -1.799], [-3.777, 3.634, -1.799], [0.0, 1.454, -1.799], [-1.259, 3.634, -1.799], [-5.036, 1.454, -1.799], [-6.294, 3.634, -1.799], [-2.518, 1.454, -0.257], [-3.777, 3.634, -0.257], [0.0, 1.454, -0.257], [-1.259, 3.634, -0.257], [-5.036, 1.454, -0.257], [-6.294, 3.634, -0.257], [-1.259, 2.18, 0.257], [-2.518, 4.361, 0.257], [-6.294, 2.18, 0.257], [0.0, 4.361, 0.257], [-3.777, 2.18, 0.257], [-5.036, 4.361, 0.257], [-1.259, 2.18, 1.799], [-2.518, 4.361, 1.799], [-6.294, 2.18, 1.799], [0.0, 4.361, 1.799], [-3.777, 2.18, 1.799], [-5.036, 4.361, 1.799], [0.0, 2.907, 2.313], [-1.259, 0.727, 2.313], [-5.036, 2.907, 2.313], [-6.294, 0.727, 2.313], [-2.518, 2.907, 2.313], [-3.777, 0.727, 2.313], [-0.001, 2.905, 3.852], [-1.258, 0.726, 3.852], [-5.035, 2.906, 3.852], [-6.294, 0.727, 3.852], [-2.519, 2.908, 3.851], [-3.778, 0.726, 3.852], [-2.519, 1.453, 4.364], [-3.777, 3.634, 4.367], [-1.26, 3.633, 4.367], [-0.0, 1.452, 4.365], [-6.294, 3.633, 4.364], [-5.035, 1.453, 4.364], [-2.519, 1.451, 5.908], [-1.259, 3.634, 5.909], [-5.037, 1.454, 5.905], [-3.78, 3.634, 5.908], [-0.005, 1.453, 5.905], [-6.296, 3.633, 5.908], [-1.261, 2.181, 6.422], [-6.298, 2.177, 6.421], [-3.778, 2.18, 6.422], [-2.52, -0.003, 6.421], [-5.036, 0.001, 6.422], [-7.554, 0.001, 6.424], [-1.26, 2.18, 7.967], [-6.293, 2.179, 7.967], [-2.518, -0.001, 7.965], [-3.779, 2.182, 7.967], [-5.036, -0.005, 7.967], [-7.555, -0.001, 7.967], [-7.552, 2.904, 8.446], [-3.777, 0.727, 8.445], [-1.261, 0.726, 8.452], [-2.519, 2.907, 8.452], [-6.295, 0.725, 8.452], [-5.038, 2.904, 8.456], [-1.261, 0.726, 9.553], [-7.555, 2.902, 9.553], [-2.521, 2.907, 9.553], [-3.774, 0.731, 9.552], [-5.048, 2.903, 9.557], [-6.288, 0.73, 9.552], [-7.527, 2.886, 12.222], [-3.75, 0.706, 12.222], [-6.268, 0.705, 12.742], [-2.491, 2.885, 12.743], [-1.231, 0.702, 13.593], [-5.008, 2.883, 13.593], [-3.748, 0.694, 14.695], [-7.524, 2.874, 14.695], [-2.488, 2.876, 15.359], [-6.265, 0.696, 15.358], [-1.228, 0.695, 16.234], [-5.004, 2.875, 16.234], [-7.523, 2.875, 17.167], [-3.747, 0.694, 17.167], [-2.487, 2.874, 17.909], [-6.263, 0.694, 17.909], [-1.226, 0.692, 18.812], [-5.003, 2.873, 18.812], [-7.519, 2.871, 19.716], [-3.742, 0.691, 19.716], [-6.262, 0.69, 20.454], [-2.485, 2.87, 20.454], [-1.225, 0.69, 21.39], [-5.002, 2.87, 21.39], [-7.518, 2.868, 22.266], [-3.741, 0.688, 22.266]]}, "structure_relaxed_in_r2scan": {"lattice_angstrom": [[0.0, 4.361, 0.0], [-7.553, 0.0, 0.0], [-0.457, -2.267, 39.878]], "species": ["Cu", "Cu", "Ti", "Ti", "Cu", "Cu", "Al", "Al", "H", "H", "H", "H", "H", "H", "C", "C", "C", "C", "C", "C", "C", "C", "C", "C", "C", "C", "C", "C", "C", "C", "C", "C", "C", "C", "C", "C", "C", "C", "C", "C", "C", "C", "C", "C", "C", "C", "C", "C", "C", "C", "C", "C", "C", "C", "C", "C", "C", "C", "C", "C", "C", "C", "C", "C", "C", "C", "C", "C", "C", "C", "C", "C", "C", "C", "C", "C", "C", "C", "C", "C", "C", "C", "C", "C", "C", "C", "C", "C", "C", "C", "C", "C", "C", "C", "C", "C", "C", "C", "C", "C", "C", "C", "C", "C", "C", "C", "C", "C", "C", "C", "C", "C", "C", "C", "C", "C", "C", "C", "C", "C", "C", "C", "C", "C", "C", "C", "C", "C", "C", "C", "C", "C", "C", "C", "H", "H", "H", "H", "H", "H", "Al", "Al", "Cu", "Cu", "Ti", "Ti", "Cu", "Cu", "Al", "Al", "Cu", "Cu", "Ti", "Ti", "Cu", "Cu", "Al", "Al", "Cu", "Cu", "Ti", "Ti", "Cu", "Cu", "Al", "Al"], "cartesian_positions_angstrom": [[-5.777, 2.959, -16.918], [-2.001, 0.779, -16.918], [-0.742, 2.959, -15.806], [-4.518, 0.778, -15.806], [-3.26, 2.958, -14.975], [-7.037, 0.778, -14.975], [-5.775, 2.958, -14.43], [-1.998, 0.778, -14.43], [-3.774, 2.182, -11.619], [-5.034, 4.366, -11.615], [-2.519, 4.358, -11.616], [-1.255, 2.185, -11.616], [0.002, 0.001, -11.619], [-6.295, 2.179, -11.617], [-3.776, 2.182, -10.516], [-5.035, 4.362, -10.512], [-1.258, 2.182, -10.512], [-2.516, 0.002, -10.51], [-7.552, 4.362, -10.516], [-6.293, 2.182, -10.511], [-3.776, 0.729, -10.027], [-5.034, 2.908, -10.027], [-7.552, 2.909, -10.026], [-2.517, 2.908, -10.027], [-1.257, 0.728, -10.027], [-6.294, 0.728, -10.026], [-3.776, 0.726, -8.478], [-7.553, 2.907, -8.478], [-5.036, 2.91, -8.478], [-2.515, 2.909, -8.478], [-6.291, 0.728, -8.477], [-1.26, 0.73, -8.478], [-2.52, 1.455, -7.964], [-5.033, 1.457, -7.965], [-3.775, 3.633, -7.964], [-6.296, 3.635, -7.965], [0.002, 1.453, -7.966], [-1.257, 3.637, -7.965], [-5.036, 1.455, -6.423], [-3.776, 3.634, -6.422], [-2.516, 1.455, -6.423], [-6.293, 3.636, -6.423], [-7.552, 1.454, -6.424], [-1.259, 3.635, -6.423], [-5.034, 0.001, -5.909], [-3.776, 2.18, -5.91], [-1.257, 2.182, -5.908], [0.0, 0.001, -5.909], [-6.295, 2.182, -5.909], [-2.518, 0.002, -5.909], [-5.035, 0.001, -4.368], [-3.776, 2.181, -4.368], [-1.259, 2.181, -4.367], [-6.294, 2.181, -4.368], [0.0, 0.0, -4.368], [-2.517, 0.001, -4.368], [-3.776, 0.727, -3.854], [-5.035, 2.908, -3.854], [-1.258, 0.728, -3.854], [-2.518, 2.908, -3.854], [-6.294, 0.728, -3.854], [-7.553, 2.908, -3.854], [-3.777, 0.727, -2.313], [-5.036, 2.907, -2.313], [-1.259, 0.727, -2.313], [-2.518, 2.907, -2.313], [-6.294, 0.727, -2.313], [-7.553, 2.907, -2.313], [-2.518, 1.454, -1.799], [-3.777, 3.634, -1.799], [0.0, 1.454, -1.799], [-1.259, 3.634, -1.799], [-5.036, 1.454, -1.799], [-6.294, 3.634, -1.799], [-2.518, 1.454, -0.257], [-3.777, 3.634, -0.257], [0.0, 1.454, -0.257], [-1.259, 3.634, -0.257], [-5.036, 1.454, -0.257], [-6.294, 3.634, -0.257], [-1.259, 2.18, 0.257], [-2.518, 4.361, 0.257], [-6.294, 2.18, 0.257], [0.0, 4.361, 0.257], [-3.777, 2.18, 0.257], [-5.036, 4.361, 0.257], [-1.259, 2.18, 1.799], [-2.518, 4.361, 1.799], [-6.294, 2.18, 1.799], [0.0, 4.361, 1.799], [-3.777, 2.18, 1.799], [-5.036, 4.361, 1.799], [0.0, 2.907, 2.313], [-1.259, 0.727, 2.313], [-5.036, 2.907, 2.313], [-6.294, 0.727, 2.313], [-2.518, 2.907, 2.313], [-3.777, 0.727, 2.313], [-0.0, 2.907, 3.854], [-1.259, 0.726, 3.854], [-5.035, 2.907, 3.854], [-6.294, 0.727, 3.854], [-2.518, 2.906, 3.854], [-3.777, 0.726, 3.854], [-2.518, 1.453, 4.368], [-3.776, 3.634, 4.368], [-1.259, 3.634, 4.368], [-0.0, 1.453, 4.367], [-6.294, 3.634, 4.367], [-5.035, 1.454, 4.367], [-2.518, 1.452, 5.91], [-1.258, 3.634, 5.91], [-5.035, 1.454, 5.909], [-3.778, 3.634, 5.91], [-0.001, 1.454, 5.909], [-6.294, 3.633, 5.909], [-1.26, 2.18, 6.422], [-6.295, 2.18, 6.422], [-3.776, 2.18, 6.422], [-2.518, -0.002, 6.422], [-5.037, 0.001, 6.422], [-7.552, 0.0, 6.422], [-1.26, 2.18, 7.971], [-6.294, 2.179, 7.971], [-2.517, -0.0, 7.971], [-3.777, 2.181, 7.971], [-5.036, -0.002, 7.972], [-7.554, -0.0, 7.972], [-7.553, 2.906, 8.452], [-3.777, 0.727, 8.452], [-1.259, 0.727, 8.46], [-2.518, 2.908, 8.458], [-6.294, 0.726, 8.459], [-5.036, 2.906, 8.461], [-1.259, 0.727, 9.561], [-7.552, 2.906, 9.562], [-2.517, 2.908, 9.561], [-3.777, 0.727, 9.561], [-5.035, 2.906, 9.563], [-6.294, 0.726, 9.561], [-7.54, 2.881, 12.251], [-3.764, 0.7, 12.251], [-6.278, 0.7, 12.798], [-2.502, 2.881, 12.798], [-1.244, 0.699, 13.629], [-5.02, 2.879, 13.629], [-3.761, 0.696, 14.738], [-7.538, 2.877, 14.738], [-2.493, 2.877, 15.378], [-6.27, 0.697, 15.378], [-1.23, 0.696, 16.267], [-5.006, 2.876, 16.267], [-7.536, 2.876, 17.212], [-3.76, 0.695, 17.212], [-2.511, 2.876, 17.922], [-6.288, 0.695, 17.922], [-1.224, 0.694, 18.847], [-5.001, 2.874, 18.847], [-7.492, 2.873, 19.772], [-3.715, 0.693, 19.772], [-6.242, 0.693, 20.483], [-2.465, 2.873, 20.483], [-1.218, 0.692, 21.429], [-4.994, 2.872, 21.429], [-7.505, 2.872, 22.318], [-3.728, 0.692, 22.318]]}}, {"contact_face": "(100)", "contact_strains_percent": [3.1, -0.8], "area_angstrom2": 54.9, "formula": "C200H20Al15Cu24Ti15", "electron_barrier_eV": 4.66, "hole_barrier_eV": 0.64, "interface_energy_J_per_m2": 1.03, "k_mesh": [6, 2, 1], "largest_force_eV_per_angstrom": 0.185, "relaxation_settled": true, "thickest_mixed_layer_angstrom": 0.0, "contact_atoms": 54, "contact_atoms_over_3.6_angstrom_from_the_semiconductors": 54, "structure_from_the_learned_potential": {"lattice_angstrom": [[0.0, 4.361, 0.0], [-12.589, 0.0, 0.0], [0.007, 0.783, 39.31]], "species": ["Ti", "Ti", "Ti", "Al", "Al", "Al", "Cu", "Cu", "Cu", "Cu", "Cu", "Cu", "Ti", "Ti", "Ti", "Al", "Al", "Al", "H", "H", "H", "H", "H", "H", "H", "H", "H", "H", "C", "C", "C", "C", "C", "C", "C", "C", "C", "C", "C", "C", "C", "C", "C", "C", "C", "C", "C", "C", "C", "C", "C", "C", "C", "C", "C", "C", "C", "C", "C", "C", "C", "C", "C", "C", "C", "C", "C", "C", "C", "C", "C", "C", "C", "C", "C", "C", "C", "C", "C", "C", "C", "C", "C", "C", "C", "C", "C", "C", "C", "C", "C", "C", "C", "C", "C", "C", "C", "C", "C", "C", "C", "C", "C", "C", "C", "C", "C", "C", "C", "C", "C", "C", "C", "C", "C", "C", "C", "C", "C", "C", "C", "C", "C", "C", "C", "C", "C", "C", "C", "C", "C", "C", "C", "C", "C", "C", "C", "C", "C", "C", "C", "C", "C", "C", "C", "C", "C", "C", "C", "C", "C", "C", "C", "C", "C", "C", "C", "C", "C", "C", "C", "C", "C", "C", "C", "C", "C", "C", "C", "C", "C", "C", "C", "C", "C", "C", "C", "C", "C", "C", "C", "C", "C", "C", "C", "C", "C", "C", "C", "C", "C", "C", "C", "C", "C", "C", "C", "C", "C", "C", "C", "C", "C", "C", "C", "C", "C", "C", "C", "C", "C", "C", "C", "C", "C", "C", "C", "C", "C", "C", "C", "C", "C", "C", "C", "C", "C", "C", "H", "H", "H", "H", "H", "H", "H", "H", "H", "H", "Al", "Al", "Al", "Ti", "Ti", "Ti", "Cu", "Cu", "Cu", "Cu", "Cu", "Cu", "Al", "Al", "Al", "Ti", "Ti", "Ti", "Cu", "Cu", "Cu", "Cu", "Cu", "Cu", "Ti", "Ti", "Ti", "Al", "Al", "Al", "Cu", "Cu", "Cu", "Cu", "Cu", "Cu"], "cartesian_positions_angstrom": [[-4.208, 3.234, -17.772], [-8.406, 3.234, -17.772], [-0.013, 3.234, -17.77], [-6.309, 1.072, -17.735], [-2.112, 1.073, -17.733], [-10.505, 1.074, -17.733], [-4.212, 1.049, -16.266], [-8.408, 1.048, -16.265], [-0.016, 1.047, -16.262], [-6.308, 3.259, -16.247], [-2.11, 3.262, -16.243], [-10.505, 3.263, -16.243], [-6.311, 1.075, -14.818], [-2.116, 1.078, -14.816], [-10.507, 1.08, -14.815], [-4.21, 3.24, -14.785], [-8.405, 3.239, -14.785], [-0.012, 3.239, -14.776], [-11.323, 2.187, -11.601], [-10.075, 4.364, -11.606], [-8.806, 2.189, -11.598], [-12.582, -0.004, -11.606], [-2.501, 0.004, -11.609], [-6.287, 2.183, -11.597], [-1.245, 2.186, -11.606], [-7.543, 4.355, -11.6], [-5.02, 0.01, -11.603], [-3.769, 2.193, -11.611], [-11.323, 2.184, -10.498], [-12.588, 0.0, -10.505], [-8.807, 2.183, -10.498], [-10.069, 0.006, -10.502], [-1.252, 2.183, -10.504], [-7.542, 4.361, -10.498], [-6.286, 2.183, -10.494], [-2.505, 0.007, -10.505], [-5.025, 4.365, -10.501], [-3.767, 2.184, -10.51], [-3.764, 0.73, -10.02], [-12.583, 2.911, -10.015], [-11.331, 0.728, -10.018], [-2.51, 2.913, -10.018], [-8.803, 0.726, -10.017], [-1.25, 0.732, -10.017], [-7.546, 2.908, -10.013], [-10.064, 2.913, -10.016], [-6.284, 0.729, -10.015], [-5.025, 2.91, -10.019], [-11.327, 0.73, -8.47], [-3.773, 0.727, -8.474], [-0.002, 2.905, -8.468], [-2.508, 2.91, -8.473], [-1.259, 0.729, -8.473], [-8.808, 0.726, -8.472], [-7.546, 2.908, -8.466], [-6.29, 0.728, -8.47], [-5.039, 2.91, -8.474], [-10.07, 2.909, -8.47], [-7.55, 1.453, -7.956], [-2.516, 1.457, -7.96], [-12.589, 1.451, -7.957], [-1.255, 3.64, -7.955], [-5.031, 1.458, -7.96], [-3.774, 3.63, -7.962], [-10.065, 1.455, -7.954], [-11.33, 3.635, -7.956], [-8.808, 3.634, -7.956], [-6.29, 3.639, -7.957], [-2.513, 1.454, -6.421], [-7.548, 1.458, -6.418], [-11.327, 3.636, -6.414], [-3.77, 3.636, -6.419], [-5.031, 1.455, -6.419], [-1.249, 3.634, -6.417], [0.008, 1.457, -6.419], [-10.061, 1.454, -6.413], [-8.804, 3.637, -6.416], [-6.294, 3.637, -6.42], [-7.548, 0.008, -5.902], [-10.065, -0.002, -5.903], [-11.322, 2.181, -5.901], [-5.032, 4.361, -5.905], [-6.29, 2.183, -5.905], [-8.803, 2.185, -5.905], [-2.508, 4.361, -5.906], [-3.771, 2.181, -5.906], [0.005, 0.006, -5.905], [-1.254, 2.179, -5.903], [-11.331, 2.183, -4.36], [-7.552, 0.005, -4.362], [-8.811, 2.183, -4.365], [-10.071, 0.002, -4.363], [-6.296, 2.184, -4.363], [-0.0, 0.003, -4.366], [-2.516, 0.003, -4.365], [-5.036, 0.004, -4.364], [-3.776, 2.183, -4.365], [-1.257, 2.183, -4.363], [-3.776, 0.729, -3.849], [-5.035, 2.91, -3.851], [-1.258, 0.731, -3.849], [-2.516, 2.909, -3.851], [-11.329, 0.728, -3.85], [-0.0, 2.911, -3.85], [-8.812, 0.729, -3.851], [-10.07, 2.909, -3.851], [-6.293, 0.73, -3.849], [-7.554, 2.913, -3.85], [-3.777, 0.727, -2.313], [-5.036, 2.907, -2.313], [-1.259, 0.727, -2.313], [-2.518, 2.907, -2.313], [-11.33, 0.727, -2.313], [0.0, 2.907, -2.313], [-8.812, 0.727, -2.313], [-10.071, 2.907, -2.313], [-6.294, 0.727, -2.313], [-7.553, 2.907, -2.313], [-2.518, 1.454, -1.799], [-3.777, 3.634, -1.799], [0.0, 1.454, -1.799], [-1.259, 3.634, -1.799], [-10.071, 1.454, -1.799], [-11.33, 3.634, -1.799], [-7.553, 1.454, -1.799], [-8.812, 3.634, -1.799], [-5.036, 1.454, -1.799], [-6.294, 3.634, -1.799], [-2.518, 1.454, -0.257], [-3.777, 3.634, -0.257], [0.0, 1.454, -0.257], [-1.259, 3.634, -0.257], [-10.071, 1.454, -0.257], [-11.33, 3.634, -0.257], [-7.553, 1.454, -0.257], [-8.812, 3.634, -0.257], [-5.036, 1.454, -0.257], [-6.294, 3.634, -0.257], [-1.259, 2.18, 0.257], [-2.518, 4.361, 0.257], [-11.33, 2.18, 0.257], [0.0, 4.361, 0.257], [-8.812, 2.18, 0.257], [-10.071, 4.361, 0.257], [-6.294, 2.18, 0.257], [-7.553, 4.361, 0.257], [-3.777, 2.18, 0.257], [-5.036, 4.361, 0.257], [-1.259, 2.18, 1.799], [-2.518, 4.361, 1.799], [-11.33, 2.18, 1.799], [0.0, 4.361, 1.799], [-8.812, 2.18, 1.799], [-10.071, 4.361, 1.799], [-6.294, 2.18, 1.799], [-7.553, 4.361, 1.799], [-3.777, 2.18, 1.799], [-5.036, 4.361, 1.799], [0.0, 2.907, 2.313], [-1.259, 0.727, 2.313], [-10.071, 2.907, 2.313], [-11.33, 0.727, 2.313], [-7.553, 2.907, 2.313], [-8.812, 0.727, 2.313], [-5.036, 2.907, 2.313], [-6.294, 0.727, 2.313], [-2.518, 2.907, 2.313], [-3.777, 0.727, 2.313], [0.001, 2.904, 3.851], [-1.26, 0.724, 3.85], [-10.071, 2.907, 3.851], [-11.331, 0.725, 3.849], [-7.554, 2.905, 3.853], [-8.812, 0.723, 3.848], [-5.038, 2.904, 3.848], [-6.296, 0.723, 3.851], [-2.522, 2.907, 3.851], [-3.78, 0.727, 3.849], [-10.071, 1.452, 4.363], [-0.002, 1.45, 4.365], [-2.52, 1.451, 4.361], [-5.038, 1.452, 4.36], [-1.259, 3.631, 4.362], [-11.33, 3.633, 4.364], [-7.554, 1.449, 4.361], [-3.783, 3.635, 4.362], [-8.812, 3.632, 4.362], [-6.294, 3.632, 4.361], [-12.589, 1.45, 5.905], [-10.07, 1.449, 5.906], [-5.036, 1.45, 5.902], [-2.517, 1.452, 5.904], [-1.257, 3.635, 5.903], [-11.331, 3.63, 5.906], [-3.781, 3.632, 5.905], [-8.815, 3.634, 5.904], [-7.554, 1.453, 5.903], [-6.295, 3.628, 5.901], [-3.778, 2.178, 6.424], [-1.256, 2.182, 6.42], [-10.074, -0.004, 6.425], [-12.588, 4.359, 6.421], [-11.33, 2.176, 6.421], [-6.295, 2.176, 6.421], [-5.041, -0.003, 6.423], [-8.812, 2.18, 6.422], [-2.519, 4.356, 6.42], [-7.552, 4.358, 6.419], [-11.333, 2.178, 7.964], [-6.293, 2.181, 7.963], [-1.256, 2.181, 7.963], [-0.001, 4.359, 7.963], [-10.073, -0.001, 7.967], [-3.776, 2.177, 7.967], [-5.035, 4.358, 7.967], [-2.514, 4.359, 7.966], [-8.815, 2.18, 7.966], [-7.554, -0.003, 7.966], [-11.332, 0.724, 8.448], [0.001, 2.908, 8.451], [-10.075, 2.905, 8.449], [-7.553, 2.904, 8.443], [-3.774, 0.722, 8.452], [-5.035, 2.906, 8.449], [-6.295, 0.728, 8.439], [-2.516, 2.904, 8.448], [-8.813, 0.725, 8.45], [-1.256, 0.727, 8.447], [-11.327, 0.729, 9.55], [-0.008, 2.915, 9.551], [-7.552, 2.911, 9.545], [-3.766, 0.715, 9.553], [-5.037, 2.923, 9.55], [-10.075, 2.901, 9.553], [-2.516, 2.903, 9.552], [-6.303, 0.731, 9.542], [-8.808, 0.722, 9.551], [-1.251, 0.716, 9.549], [-12.595, 4.021, 12.721], [-8.396, 4.019, 12.732], [-4.204, 4.019, 12.732], [-10.501, 1.878, 12.759], [-2.112, 1.875, 12.76], [-6.304, 1.877, 12.764], [-10.497, 4.062, 14.189], [-2.102, 4.06, 14.19], [-6.299, 4.062, 14.196], [-12.6, 1.82, 14.208], [-8.404, 1.819, 14.213], [-4.207, 1.819, 14.215], [-10.5, 1.861, 15.681], [-2.106, 1.86, 15.681], [-6.303, 1.861, 15.683], [-12.595, 4.012, 15.717], [-8.4, 4.011, 15.72], [-4.201, 4.011, 15.72], [-8.401, 1.826, 17.152], [-4.204, 1.827, 17.152], [-12.597, 1.827, 17.151], [-10.498, 4.05, 17.182], [-6.301, 4.049, 17.181], [-2.103, 4.049, 17.182], [-6.302, 1.862, 18.629], [-2.106, 1.862, 18.629], [-10.499, 1.863, 18.629], [-8.399, 4.021, 18.629], [-4.202, 4.021, 18.629], [-12.595, 4.021, 18.629], [-6.299, 4.046, 20.077], [-2.102, 4.046, 20.077], [-10.496, 4.047, 20.077], [-8.401, 1.832, 20.107], [-4.204, 1.832, 20.107], [-12.597, 1.832, 20.108]]}, "structure_relaxed_in_r2scan": {"lattice_angstrom": [[0.0, 4.361, 0.0], [-12.589, 0.0, 0.0], [0.007, 0.784, 39.35]], "species": ["Ti", "Ti", "Ti", "Al", "Al", "Al", "Cu", "Cu", "Cu", "Cu", "Cu", "Cu", "Ti", "Ti", "Ti", "Al", "Al", "Al", "H", "H", "H", "H", "H", "H", "H", "H", "H", "H", "C", "C", "C", "C", "C", "C", "C", "C", "C", "C", "C", "C", "C", "C", "C", "C", "C", "C", "C", "C", "C", "C", "C", "C", "C", "C", "C", "C", "C", "C", "C", "C", "C", "C", "C", "C", "C", "C", "C", "C", "C", "C", "C", "C", "C", "C", "C", "C", "C", "C", "C", "C", "C", "C", "C", "C", "C", "C", "C", "C", "C", "C", "C", "C", "C", "C", "C", "C", "C", "C", "C", "C", "C", "C", "C", "C", "C", "C", "C", "C", "C", "C", "C", "C", "C", "C", "C", "C", "C", "C", "C", "C", "C", "C", "C", "C", "C", "C", "C", "C", "C", "C", "C", "C", "C", "C", "C", "C", "C", "C", "C", "C", "C", "C", "C", "C", "C", "C", "C", "C", "C", "C", "C", "C", "C", "C", "C", "C", "C", "C", "C", "C", "C", "C", "C", "C", "C", "C", "C", "C", "C", "C", "C", "C", "C", "C", "C", "C", "C", "C", "C", "C", "C", "C", "C", "C", "C", "C", "C", "C", "C", "C", "C", "C", "C", "C", "C", "C", "C", "C", "C", "C", "C", "C", "C", "C", "C", "C", "C", "C", "C", "C", "C", "C", "C", "C", "C", "C", "C", "C", "C", "C", "C", "C", "C", "C", "C", "C", "C", "C", "H", "H", "H", "H", "H", "H", "H", "H", "H", "H", "Al", "Al", "Al", "Ti", "Ti", "Ti", "Cu", "Cu", "Cu", "Cu", "Cu", "Cu", "Al", "Al", "Al", "Ti", "Ti", "Ti", "Cu", "Cu", "Cu", "Cu", "Cu", "Cu", "Ti", "Ti", "Ti", "Al", "Al", "Al", "Cu", "Cu", "Cu", "Cu", "Cu", "Cu"], "cartesian_positions_angstrom": [[-4.21, 3.24, -17.792], [-8.408, 3.24, -17.792], [-0.015, 3.24, -17.791], [-6.309, 1.071, -17.739], [-2.113, 1.07, -17.739], [-10.506, 1.071, -17.739], [-4.211, 1.053, -16.273], [-8.407, 1.052, -16.273], [-0.015, 1.052, -16.272], [-6.309, 3.258, -16.244], [-2.112, 3.257, -16.242], [-10.505, 3.258, -16.242], [-6.309, 1.076, -14.81], [-2.113, 1.073, -14.808], [-10.505, 1.074, -14.808], [-4.211, 3.24, -14.816], [-8.407, 3.24, -14.816], [-0.015, 3.239, -14.814], [-11.33, 2.183, -11.608], [-10.068, 4.354, -11.613], [-8.81, 2.185, -11.612], [-12.592, 0.002, -11.609], [-2.521, -0.004, -11.612], [-6.294, 2.188, -11.618], [-1.257, 2.184, -11.611], [-7.552, 4.363, -11.617], [-5.038, -0.007, -11.616], [-3.783, 2.181, -11.614], [-11.328, 2.181, -10.503], [-12.591, 0.001, -10.506], [-8.81, 2.182, -10.509], [-10.07, 0.001, -10.508], [-1.262, 2.179, -10.506], [-7.551, 4.364, -10.513], [-6.295, 2.182, -10.512], [-2.521, 0.002, -10.506], [-5.038, 4.363, -10.512], [-3.781, 2.181, -10.511], [-3.78, 0.729, -10.023], [-12.59, 2.907, -10.022], [-11.33, 0.726, -10.023], [-2.521, 2.907, -10.023], [-8.81, 0.729, -10.024], [-1.261, 0.726, -10.021], [-7.552, 2.91, -10.024], [-10.068, 2.908, -10.023], [-6.294, 0.73, -10.023], [-5.039, 2.909, -10.024], [-11.33, 0.73, -8.474], [-3.776, 0.729, -8.475], [-0.001, 2.907, -8.474], [-2.516, 2.909, -8.474], [-1.26, 0.728, -8.472], [-8.811, 0.729, -8.475], [-7.553, 2.909, -8.476], [-6.294, 0.727, -8.475], [-5.036, 2.909, -8.475], [-10.072, 2.907, -8.474], [-7.551, 1.456, -7.963], [-2.518, 1.456, -7.961], [-12.59, 1.454, -7.961], [-1.258, 3.635, -7.961], [-5.035, 1.455, -7.961], [-3.776, 3.636, -7.962], [-10.07, 1.454, -7.962], [-11.33, 3.636, -7.962], [-8.813, 3.636, -7.963], [-6.295, 3.635, -7.963], [-2.52, 1.454, -6.42], [-7.555, 1.453, -6.422], [-11.331, 3.634, -6.42], [-3.778, 3.633, -6.42], [-5.039, 1.453, -6.419], [-1.262, 3.636, -6.42], [-0.002, 1.454, -6.421], [-10.073, 1.457, -6.419], [-8.815, 3.634, -6.421], [-6.296, 3.635, -6.422], [-7.556, 0.001, -5.906], [-10.073, 0.002, -5.908], [-11.334, 2.181, -5.906], [-5.037, 4.36, -5.906], [-6.298, 2.181, -5.908], [-8.812, 2.181, -5.908], [-2.52, 4.361, -5.906], [-3.78, 2.179, -5.906], [-0.002, 0.001, -5.909], [-1.26, 2.181, -5.907], [-11.33, 2.182, -4.365], [-7.552, -0.0, -4.363], [-8.812, 2.18, -4.366], [-10.072, 0.002, -4.366], [-6.292, 2.181, -4.366], [-0.002, -0.0, -4.366], [-2.519, 0.001, -4.365], [-5.035, -0.001, -4.364], [-3.776, 2.18, -4.364], [-1.261, 2.181, -4.365], [-3.777, 0.727, -3.85], [-5.034, 2.908, -3.85], [-1.261, 0.728, -3.851], [-2.518, 2.908, -3.851], [-11.331, 0.728, -3.852], [-0.002, 2.906, -3.852], [-8.812, 0.726, -3.852], [-10.071, 2.908, -3.852], [-6.293, 0.728, -3.852], [-7.552, 2.906, -3.852], [-3.777, 0.727, -2.313], [-5.036, 2.907, -2.313], [-1.259, 0.727, -2.313], [-2.518, 2.907, -2.313], [-11.33, 0.727, -2.313], [0.0, 2.907, -2.313], [-8.812, 0.727, -2.313], [-10.071, 2.907, -2.313], [-6.294, 0.727, -2.313], [-7.553, 2.907, -2.313], [-2.518, 1.454, -1.799], [-3.777, 3.634, -1.799], [0.0, 1.454, -1.799], [-1.259, 3.634, -1.799], [-10.071, 1.454, -1.799], [-11.33, 3.634, -1.799], [-7.553, 1.454, -1.799], [-8.812, 3.634, -1.799], [-5.036, 1.454, -1.799], [-6.294, 3.634, -1.799], [-2.518, 1.454, -0.257], [-3.777, 3.634, -0.257], [0.0, 1.454, -0.257], [-1.259, 3.634, -0.257], [-10.071, 1.454, -0.257], [-11.33, 3.634, -0.257], [-7.553, 1.454, -0.257], [-8.812, 3.634, -0.257], [-5.036, 1.454, -0.257], [-6.294, 3.634, -0.257], [-1.259, 2.18, 0.257], [-2.518, 4.361, 0.257], [-11.33, 2.18, 0.257], [0.0, 4.361, 0.257], [-8.812, 2.18, 0.257], [-10.071, 4.361, 0.257], [-6.294, 2.18, 0.257], [-7.553, 4.361, 0.257], [-3.777, 2.18, 0.257], [-5.036, 4.361, 0.257], [-1.259, 2.18, 1.799], [-2.518, 4.361, 1.799], [-11.33, 2.18, 1.799], [0.0, 4.361, 1.799], [-8.812, 2.18, 1.799], [-10.071, 4.361, 1.799], [-6.294, 2.18, 1.799], [-7.553, 4.361, 1.799], [-3.777, 2.18, 1.799], [-5.036, 4.361, 1.799], [0.0, 2.907, 2.313], [-1.259, 0.727, 2.313], [-10.071, 2.907, 2.313], [-11.33, 0.727, 2.313], [-7.553, 2.907, 2.313], [-8.812, 0.727, 2.313], [-5.036, 2.907, 2.313], [-6.294, 0.727, 2.313], [-2.518, 2.907, 2.313], [-3.777, 0.727, 2.313], [-0.002, 2.908, 3.851], [-1.259, 0.726, 3.851], [-10.071, 2.906, 3.852], [-11.331, 0.725, 3.852], [-7.554, 2.908, 3.852], [-8.812, 0.728, 3.852], [-5.035, 2.907, 3.852], [-6.294, 0.726, 3.853], [-2.516, 2.905, 3.851], [-3.776, 0.726, 3.852], [-10.072, 1.453, 4.364], [-0.001, 1.454, 4.365], [-2.518, 1.453, 4.365], [-5.034, 1.453, 4.364], [-1.26, 3.634, 4.365], [-11.331, 3.631, 4.364], [-7.553, 1.454, 4.365], [-3.775, 3.633, 4.364], [-8.814, 3.635, 4.364], [-6.295, 3.633, 4.366], [-12.588, 1.455, 5.908], [-10.072, 1.454, 5.907], [-5.033, 1.455, 5.908], [-2.518, 1.451, 5.908], [-1.257, 3.634, 5.908], [-11.331, 3.634, 5.908], [-3.776, 3.636, 5.908], [-8.812, 3.636, 5.909], [-7.554, 1.453, 5.909], [-6.293, 3.634, 5.91], [-3.774, 2.183, 6.423], [-1.26, 2.18, 6.421], [-10.073, 0.0, 6.421], [-12.588, 4.363, 6.42], [-11.329, 2.181, 6.421], [-6.294, 2.179, 6.422], [-5.034, 0.002, 6.422], [-8.814, 2.181, 6.422], [-2.516, 4.358, 6.422], [-7.552, 4.36, 6.423], [-11.33, 2.183, 7.968], [-6.293, 2.182, 7.97], [-1.258, 2.182, 7.969], [0.0, 4.362, 7.967], [-10.069, -0.0, 7.968], [-3.774, 2.182, 7.971], [-5.034, 4.361, 7.97], [-2.516, 4.362, 7.968], [-8.809, 2.182, 7.97], [-7.552, 0.001, 7.97], [-11.328, 0.727, 8.449], [0.001, 2.909, 8.455], [-10.07, 2.907, 8.453], [-7.551, 2.908, 8.455], [-3.774, 0.728, 8.455], [-5.034, 2.907, 8.458], [-6.292, 0.728, 8.454], [-2.516, 2.91, 8.454], [-8.812, 0.728, 8.455], [-1.258, 0.729, 8.453], [-11.338, 0.719, 9.554], [0.006, 2.907, 9.558], [-7.554, 2.908, 9.559], [-3.782, 0.726, 9.559], [-5.033, 2.898, 9.562], [-10.066, 2.914, 9.559], [-2.516, 2.919, 9.561], [-6.288, 0.722, 9.56], [-8.808, 0.727, 9.559], [-1.256, 0.731, 9.558], [-12.596, 4.021, 12.749], [-8.398, 4.019, 12.752], [-4.204, 4.019, 12.752], [-10.498, 1.87, 12.744], [-2.106, 1.868, 12.745], [-6.302, 1.865, 12.746], [-10.498, 4.053, 14.177], [-2.104, 4.053, 14.177], [-6.301, 4.051, 14.18], [-12.597, 1.829, 14.207], [-8.401, 1.828, 14.209], [-4.204, 1.828, 14.209], [-10.499, 1.859, 15.674], [-2.105, 1.859, 15.674], [-6.302, 1.858, 15.674], [-12.596, 4.022, 15.725], [-8.401, 4.021, 15.726], [-4.203, 4.021, 15.726], [-8.4, 1.836, 17.144], [-4.204, 1.836, 17.145], [-12.596, 1.837, 17.145], [-10.499, 4.043, 17.187], [-6.302, 4.042, 17.186], [-2.105, 4.043, 17.187], [-6.302, 1.854, 18.642], [-2.106, 1.854, 18.642], [-10.498, 1.855, 18.642], [-8.4, 4.024, 18.642], [-4.204, 4.024, 18.642], [-12.596, 4.024, 18.642], [-6.302, 4.04, 20.097], [-2.105, 4.041, 20.096], [-10.498, 4.041, 20.096], [-8.4, 1.839, 20.139], [-4.204, 1.839, 20.138], [-12.596, 1.839, 20.138]]}}], "notes_on_the_results": {"notes": ["at hole barriers under 0.59 eV the Fermi level is inside r²SCAN's own valence band, whose holes may hold the barrier up", "the search could add or remove atoms at the chemical potentials given, as if from a reservoir, and the interface energy includes what that gained; had the two crystals been their only source, with pure elements left over, the same cells would give 1.17 J/m², or less if those elements reacted in turn"]}, "run_times": ["structure search with the learned potential PET-MAD, 2 runs (166 to 274 atoms): 960 to 1,502 s each on 16 vCPUs (AMD EPYC).", "r²SCAN relaxation in our DFT code, 2 runs (166 to 274 atoms): 275 to 685 s each on 16 vCPUs (AMD EPYC).", "r²SCAN single point in our DFT code, 2 runs (166 to 274 atoms): 441 to 1,188 s each on 16 vCPUs (AMD EPYC)."]}